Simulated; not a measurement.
{"formula": "Eu3Cu8Sn4", "space_group": "P6_3mc", "property": "relaxed structure and formation energy", "method": {"name": "r²SCAN", "program": "dft", "known_error": "On alloys and other crystals with few anions or none in our tests, it missed measured formation enthalpies by 0.05 eV per atom and volumes by 1.5% on average. Its competing phases and elements may have used any of our builds. Put on one zero, their energies agreed within 0.13 meV per atom in nine of ten, but about one magnetic run in fifty ended in another state."}, "notes": ["A learned potential took the relaxation's first steps, and DFT finished it. No distortion of lower symmetry was looked for, except any that an order of spins or orbitals brings, so the crystal may be unstable against one.", "The values with spin–orbit coupling rest on a further run, with no atom moved and the spins started along c. All the others leave it out.", "The hull is built from a list of measured and predicted phases of these elements, in the same method. Most of those were relaxed by a learned potential and then loosely by DFT, which in a few left the potential's cell as it was.", "In our tests the cohesive energies of 22 transition metals missed by 0.4 eV per atom on average, and a compound carries its elements' errors in proportion.", "The states at the Fermi level are averaged over about 0.1 eV.", "A label such as Cu1 counts that element's sites, in the structure's order.", "Our list of phases has no other structure of this formula, so none was compared.", "So a metal's formation energy can be about 0.1 eV too high for each Sn atom, as our fit to measured intermetallics also finds, with a wide scatter. That changes its energy above the hull only where elemental Sn is a competing phase.", "r²SCAN can choose the wrong magnetic order in a metal."], "caution": "Some of these results are doubtful; see the notes after them.", "values": {"formation_energy_eV_per_atom": -0.331, "energy_above_hull_meV_per_atom": 15, "cohesive_energy_eV_per_atom": 3.71, "band_gap_eV": 0.0, "states_at_fermi_level_per_eV_per_atom": 0.53, "unenhanced_sommerfeld_coefficient_mJ_per_K2_per_mol_of_atoms": 1.26, "density_g_per_cm3": 8.44, "volume_Å3_per_atom": 18.88, "magnetic_order": "antiferromagnetic", "kind_of_order_is_decided_in_this_method": false, "net_moment_μB_per_formula_unit": 0.0, "formation_energy_with_spin_orbit_eV_per_atom": -0.335, "band_gap_with_spin_orbit_eV": 0.0, "states_at_fermi_level_with_spin_orbit_per_eV_per_atom": 0.7, "dimensions_of_bonding": 3, "is_polar": true, "nearest_neighbours_Å": {"Cu–Cu": 2.48, "Cu–Sn": 2.66, "Eu–Cu": 3.2}, "neighbours": {"Eu": "8 Cu at 3.20 to 3.58 Å, 6 Sn (2 at 3.28, 1 at 3.32 and 3 at 3.37 Å) and 4 Eu (2 at 3.90 and 2 at 3.96 Å)", "Cu1": "9 Cu (3 at 2.48, 3 at 2.51 and 3 at 2.60 Å) and 3 Sn at 2.71 Å [icosahedron]", "Cu2": "4 Sn (3 at 2.66 and 1 at 2.76 Å) and 6 Eu (3 at 3.32 and 3 at 3.41 Å)", "Cu3": "7 Cu at 2.48 to 2.72 Å, 3 Sn (1 at 2.68 and 2 at 2.72 Å) and 2 Eu at 3.26 Å [icosahedron]", "Cu4": "4 Cu (1 at 2.57, 1 at 2.60 and 2 at 2.70 Å), 4 Sn (1 at 2.73, 2 at 2.78 and 1 at 2.94 Å) and 4 Eu (2 at 3.20 and 2 at 3.58 Å)", "Sn1": "4 Cu (3 at 2.73 and 1 at 2.76 Å) and 6 Eu (3 at 3.32 and 3 at 3.37 Å)", "Sn2": "8 Cu at 2.66 to 2.94 Å and 4 Eu (2 at 3.28 and 2 at 3.37 Å) [distorted icosahedron]"}, "lowest_mixture_of_other_formulas": [{"formula": "Cu", "share_of_atoms": 0.4}, {"formula": "EuCu2Sn2", "space_group": "C2/m", "share_of_atoms": 0.333, "formation_energy_eV_per_atom": -0.396, "structure_is_from": "the Materials Project"}, {"formula": "EuSn", "space_group": "Cmcm", "share_of_atoms": 0.267, "formation_energy_eV_per_atom": -0.806, "structure_is_from": "the Materials Project"}], "energy_above_that_mixture_meV_per_atom": 15}, "measured": ["Measured at an unlisted temperature: a = 9.251 Å and c = 7.801 Å (Fornasini et al., Zeitschrift für Kristallographie - New Crystal Structures 218, 279, 2003; COD 8100406). The relaxed volume is 2.0% smaller. In the measured cell, the relaxed fractional coordinates put every atom within 0.03 Å of its measured place.", "Measured: volume 19.27 Å³/atom (293 K, diffraction)."], "structure": {"cell": {"a": 9.18, "c": 7.761}, "sites": [["Eu", "6c", 0.4751, 0.5249, 0], ["Cu", "2a", 0, 0, 0.2273], ["Cu", "2b", "1/3", "2/3", 0.3303], ["Cu", "6c", 0.0987, 0.9013, 0.9794], ["Cu", "6c", 0.1615, 0.8385, 0.6739], ["Sn", "2b", "1/3", "2/3", 0.6855], ["Sn", "6c", 0.1671, 0.8329, 0.2949]], "relaxed_in": "r²SCAN", "before_relaxation": {"source": "a measured one from the Crystallography Open Database", "space_group": "P6_3mc", "cell": {"a": 9.251, "c": 7.801}, "sites": [["Eu", "6c", 0.4757, 0.5243, 0], ["Cu", "2a", 0, 0, 0.2257], ["Cu", "2b", "1/3", "2/3", 0.3315], ["Cu", "6c", 0.1004, 0.8996, 0.9765], ["Cu", "6c", 0.1625, 0.8375, 0.6707], ["Sn", "2b", "1/3", "2/3", 0.6849], ["Sn", "6c", 0.1665, 0.8335, 0.2945]]}}, "notes_on_the_results": {"notes": ["The formation energy is relative to distorted bcc Eu (antiferromagnetic in r²SCAN), fcc Cu and grey Sn.", "The relaxed crystal is itself among the listed phases, one from the Materials Project, and the Materials Project or the COD lists a sample in its space group.", "The magnetic order is undecided, since the lowest states are too close to rank with confidence.", "Spin–orbit coupling's change in the states at the Fermi level is so large that it may come from a sharp peak in the density of states, and is then unreliable."]}, "run_times": {"relaxation_and_ground_state": ["The learned potential PET-OMat, first guess at the structure, which DFT may not use (30 atoms): 14 s on 4 vCPUs (AMD EPYC).", "r²SCAN single point (30 atoms, 3×3×3 k-mesh, spin-polarised): 1.8 min on 4 vCPUs (Intel Xeon).", "r²SCAN single point, 17 runs (spin-polarised): from 32 s (30 atoms, 80 k-points, light settings) to 8.2 min (30 atoms, 288 k-points) on 16 vCPUs, summing to 47 min.", "r²SCAN relaxation (30 atoms, 80 k-points, spin-polarised, 4 steps): 90 s on 16 vCPUs (Intel Xeon).", "r²SCAN single point with band energies (60 atoms, 144 k-points, bands at 63 k-points, spin-polarised): 27 min on 16 vCPUs (Intel Xeon).", "r²SCAN single point with density of states (60 atoms, 32 k-points, 256-point k-mesh for the density of states, spin-polarised): 5.4 min on 16 vCPUs (Intel Xeon).", "r²SCAN+SOC single point with density of states (60 atoms, 32 k-points, 256-point k-mesh for the density of states): 15 min on 16 vCPUs (Intel Xeon).", "Together these used 26 vCPU-hours."]}}